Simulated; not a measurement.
{"formula": "TiNb4Al", "space_group": "P2_1/m", "property": "optical response and colour of a metal", "method": {"name": "r²SCAN", "program": "dft", "known_error": "In our tests on 21 metals, its reflectance near 633 nm missed the measured one by 4 percentage points in the median, but by 19 to 28 in copper, TiN and AuAl₂, and in an earlier test by 38 in VN."}, "notes": ["The spectrum is that of independent particles, without local fields or spin–orbit coupling. The free electrons' damping isn't calculated, but taken as 0.1 eV. The transitions between bands are smeared by 0.1 eV, and their lifetimes, which would smooth peaks and dips, are left out.", "A reflectance is a flat surface's at normal incidence, and the colour is that of its mirror reflection in daylight. They and ε are means over polarisations. The film is free-standing and has that mean ε, and the sunlight is AM1.5G. The sphere is far smaller than the wavelength, and a value for a range is a mean over photon energy. The dip is the lowest clear local minimum from 390 to 750 nm, and its place is only rough.", "The lowest plasmon is taken as the first energy at which ε₁ rises through zero with an ε₂ under 2, or under 5 if that zero is sharp. The strongest peak of energy loss can lie far higher. Over 8 eV ε₁ often grazes zero, so the plasmon can be many eV wide, and another zero could have counted. Its energy hasn't been tested against measurement."], "structure": {"cell": {"a": 5.575, "b": 4.628, "c": 8.598, "beta": 109.03}, "sites": [["Ti", "2e", 0.1238, 0.25, 0.2458], ["Nb", "2e", 0.2758, 0.25, 0.9233], ["Nb", "2e", 0.4792, 0.25, 0.5792], ["Nb", "2e", 0.7741, 0.25, 0.9116], ["Nb", "2e", 0.979, 0.25, 0.586], ["Al", "2e", 0.6292, 0.25, 0.2536]], "relaxed_in": "r²SCAN", "starting_structure": "a calculated one from the Alexandria database"}, "values": {"unscreened_plasma_energy_of_free_electrons_eV": 3.58, "least_unscreened_plasma_energy_over_polarisations_eV": 3.4, "polarisation_of_plasmon_and_onset": "in the direction in which the crystal conducts best", "lowest_plasmon_eV": 19.59, "interband_onset_eV": null, "reflectance_percent": {"450 nm": 51, "550 nm": 57, "633 nm": 64, "650 nm": 64}, "permittivity_at_633_nm": {"ε1": -8.1, "ε2": 24}, "dip_in_reflectance": {"wavelength_nm": 420, "reflectance_percent": 50}, "interband_ε2": {"0.5 eV": 119, "0.75 eV": 77, "1 eV": 56, "1.25 eV": 43, "1.5 eV": 35, "2 eV": 23, "3 eV": 17, "5 eV": 12}, "plasmonic_quality_−ε1/ε2_at_633_nm": 0.34, "colour_CIELAB": {"L*": 81, "a*": 3, "b*": 7, "C*": 7}, "sunlight_absorbed_by_an_opaque_piece_percent": 35, "daylight_through_a_10_nm_film_percent": 22, "width_of_hyperbolic_range_eV": 0.0, "absorption_of_a_small_sphere_in_water_um2_per_um3": {"400 to 700 nm": 14, "700 to 1350 nm": 3.6}, "mean_interband_ε2_from_800_to_2500_nm": 61}, "ground_state": {"method": "r²SCAN", "program": "dft", "energy_above_hull_meV_per_atom": 84, "magnetic_order": "none"}, "notes_on_the_results": {"notes": ["The free electrons' plasma energy is 3.58 eV (3.8 along a, 3.5 perpendicular to the ab plane and 3.4 along b). The plasmon is given for light polarised in the direction in which the crystal conducts best. That polarisation's ε₁ first rises through zero at 2.87 eV, but with an ε₂ of 16 that is too damped to count as a plasmon. The lowest zero that is sharp, or has little loss, is the plasmon at 19.59 eV.", "For light polarised in the direction in which the crystal conducts best, the ε₂ of the transitions between bands is already over 1 at 0.3 eV, the lowest energy that is looked at, so no onset is given. A clear window, in which it stays under 1 just above the plasmon, is looked for only where the plasmon lies under 5 eV.", "The absorption of a small sphere of it in water has no strong, clear peak between 0.5 and 5 eV, but rises to 44 μm² per μm³ by 5 eV. The sphere's plasmon needs ε₁ near −3.5 and a small ε₂.", "From 2.47 eV to 3.03 eV, ε₁ is negative for one polarisation and positive for another, and that is the widest of several such stretches. But to count as hyperbolic it has to be larger in size than ε₂ in both, and no such range is 0.05 eV wide. Within that stretch it comes nearest at 2.69 eV, where ε is −1.6 + 17i perpendicular to the bc plane and 1.5 + 16i along c."]}, "run_times": {"this_property": ["r²SCAN single point with independent-particle optics (12 atoms, 288 k-points, 181 bands, k·p interpolation between the k-points): 53 s on 16 vCPUs (AMD EPYC)."]}}